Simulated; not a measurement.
{"formula": "Sc4Pd3Sn", "space_group": "R-3m", "property": "Bader charges", "method": {"name": "r²SCAN, with Bader's analysis of the density", "program": "our DFT code", "known_error": "In our tests on over 100 crystals, our DFT code's and VASP's mean charges of an element differed by 0.01 e in the median, and by about 0.3 e at most, in perchlorates, where our DFT code's match a calculation with all the electrons."}, "notes": ["Sites are numbered by element in the order of the structure's list, and are given only where an element's atoms differ by 0.05 e or more.", "A Bader charge is not an oxidation state: in a salt it's usually smaller, and in an alloy it also counts how the atoms share the space.", "Our own script averages the atoms' charges, and gives any maximum of the density on a bond between two like atoms of a non-metal or metalloid to those atoms.", "Electrons between the atoms, as in an electride, count as an atom's unless the density has a maximum there.", "The values leave out spin–orbit coupling."], "values": {"mean_charges_e": {"Sc": 1.55, "Pd": -1.66, "Sn": -1.21}, "charges_of_unlike_sites_e": {"Pd1": -1.8, "Pd2": -1.59}, "mean_basin_volumes_Å3": {"Sc": 11.4, "Pd": 26.1, "Sn": 28.3}}, "structure": {"cell": {"a": 4.753, "c": 23.303}, "sites": [["Sc", "6c", 0, 0, 0.1176], ["Sc", "6c", 0, 0, 0.3695], ["Pd", "3a", 0, 0, 0], ["Pd", "6c", 0, 0, 0.2435], ["Sn", "3b", 0, 0, 0.5]], "relaxed_in": "r²SCAN", "starting_structure": "a calculated one from the Alexandria database"}, "ground_state": {"method": "r²SCAN", "program": "our DFT code", "energy_above_hull_meV_per_atom": 38, "magnetic_order": "none"}, "run_times": {"this_property": ["Our DFT code, r²SCAN single point with Bader charges (8 atoms, 784 k-points): 25 s on 4 vCPUs (AMD EPYC)."]}}